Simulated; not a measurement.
{"formula": "Ag8Zn3Al2", "space_group": "C2/m", "property": "orbital make-up of the electronic states", "method": {"name": "r²SCAN, with Löwdin's projections of the states", "program": "our DFT code", "known_error": "In our tests on 61 crystals, our DFT code and VASP agreed within 0.05 eV on a centre and 1 point on a share nine times in ten, but another choice of orbitals often changes a share by 10 to 60% of itself, and typically moves a centre by 0.1 eV, or by 0.3 for an early metal's d and 0.7 for a metal's p."}, "notes": ["Our DFT code projects the states on free atoms' orbitals, made orthogonal by Löwdin's method, and our own script averages over energy, so counts and shares are approximate.", "A shell's centre is the mean energy of the middle 80% of its filled states, over all its element's atoms, and its marks are the means around their 10% and 90% points. Its count includes its share of the bonds, so a formally empty shell has one too.", "In our tests against measurement (in arXiv:1505.05245 and arXiv:2007.11150), r²SCAN put the d states of Zn and Cd 1.6 to 3.2 eV too high.", "Energies are from the Fermi level, and states are counted down to −12 eV, or −17 for Zn 3d and Al 3p. A shell may have gaps between its marks, so its centre is a mean and needn't be a level. Weight in a distant band can pull a mark far out, and the centre too.", "Densities of states are of both spins, and are converged to about 5%, except beside narrow peaks and in dips. Those at the Fermi level are averaged over about 0.1 eV, so beside a steep edge they take in its tail."], "caution": "Some of these results are doubtful; see the notes after them.", "structure": {"cell": {"a": 11.325, "b": 7.455, "c": 5.412, "beta": 99.35}, "sites": [["Ag", "4i", 0.1971, 0, 0.2987], ["Ag", "4i", 0.4107, 0, 0.6356], ["Ag", "8j", 0.1211, 0.3113, 0.9241], ["Zn", "2a", 0, 0, 0], ["Zn", "4h", 0, 0.173, 0.5], ["Al", "4i", 0.1972, 0, 0.779]], "relaxed_in": "r²SCAN", "starting_structure": "a calculated one from the Alexandria database"}, "values": {"filled_shells": {"Ag 4d": {"electrons_per_atom": 9.8, "centre_eV": -5.07, "lower_mark_eV": -6.3, "upper_mark_eV": -3.9}, "Zn 3d": {"electrons_per_atom": 10.0, "centre_eV": -7.68, "lower_mark_eV": -8.1, "upper_mark_eV": -7.0}, "Al 3p": {"electrons_per_atom": 3.0, "centre_eV": -3.17, "lower_mark_eV": -6.9, "upper_mark_eV": -0.5}}, "states_at_the_fermi_level_per_eV_per_atom": 0.27, "mean_states_per_eV_per_atom_in_ranges_from_the_fermi_level": {"−1.5 to 0 eV": 0.3, "−0.3 to 0 eV": 0.28, "0 to 0.3 eV": 0.24, "0 to 1.5 eV": 0.24}, "shares_at_the_fermi_level_percent": {"Al 3p": 30, "Ag 4d": 9, "Zn 3d": 1, "the rest": 61}, "states_at_the_fermi_level_per_eV_per_atom_of_its_element": {"Ag 4d": 0.04, "Zn 3d": 0.006, "Al 3p": 0.52}}, "ground_state": {"method": "r²SCAN", "program": "our DFT code", "energy_above_hull_meV_per_atom": 85, "magnetic_order": "none"}, "notes_on_the_results": {"notes": ["Within 1.5 eV of the Fermi level the density of states, per eV and atom and averaged over about 0.1 eV, is highest (0.33) at −1.05 eV. Within 1.5 eV of the Fermi level it is lowest (0.19) at the upper end of that range.", "The rest of the states lies in shells that aren't named, such as most elements' outer s, or in no orbital, as between the atoms. At the Fermi level it is so large that the named shells are a poor description. Most metals' empty p shells aren't projected on, so their neighbours' counts and shares take in part of that weight."]}, "run_times": {"this_property": ["Our DFT code, r²SCAN single point with density of states (13 atoms, 252 k-points, 1,452-point k-mesh for the density of states): 85 s on 16 vCPUs (Intel Xeon)."]}}